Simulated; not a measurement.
{"formula": "CrTeCl", "space_group": "P3m1", "property": "electric field gradients and quadrupole couplings", "method": {"name": "r²SCAN+rVV10", "program": "dft", "known_error": "In our tests on 74 crystals, none a known magnet or with a U, 83 quadrupole couplings lay typically 10% from the measured ones, but small ones can be far off, and in four salts with nearly degenerate d orbitals Fe's Mössbauer splittings were mostly 1.6 to 3 times too large."}, "notes": ["The gradients are for atoms at rest. Vzz is the tensor's principal value of largest size. A coupling is the size of eQVzz/h, for the isotope's tabulated quadrupole moment Q (Stone, IAEA, INDC(NDS)-0833, 2021). A site's number counts its element's sites in the structure's order.", "Spin–orbit coupling is left out, which can move the gradients at and beside Te. In our tests it moved some heavy elements' by next to nothing, and Bi's in Bi₂Se₃ by over half.", "The gradients are those of the magnetic state, whose order, uneven filling of the orbitals or slight distortion can give a site a gradient or an asymmetry that the structure's symmetry forbids. Where it makes a site's atoms differ, the largest is given. An NQR line leaves out the hyperfine field of that order, which would split it.", "The remaining notes are on the crystal's structure and ground state.", "Without a U, the gap in r²SCAN+rVV10 of a compound with moments on an open d shell can be several times too narrow.", "With spin–orbit coupling a gap in r²SCAN+rVV10 is usually too narrow, so it needn't be nearer the real one than the gap without.", "r²SCAN+rVV10 can choose the wrong magnetic order, or give one to a crystal that really has none."], "values": {"sites": {"Cr1": {"Vzz_1e21_V_per_m2": 0.66, "asymmetry": 0.0, "isotope": "53Cr", "quadrupole_coupling_size_MHz": 2.39, "highest_NQR_line_MHz": 1.19}, "Cr2": {"Vzz_1e21_V_per_m2": 0.63, "asymmetry": 0.0, "isotope": "53Cr", "quadrupole_coupling_size_MHz": 2.29, "highest_NQR_line_MHz": 1.15}, "Te1": {"Vzz_1e21_V_per_m2": -15.9, "asymmetry": 0.0}, "Te2": {"Vzz_1e21_V_per_m2": -15.4, "asymmetry": 0.0}, "Cl1": {"Vzz_1e21_V_per_m2": -2.77, "asymmetry": 0.0, "Vzz_axis": "along c", "isotope": "35Cl", "quadrupole_coupling_size_MHz": 5.48, "highest_NQR_line_MHz": 2.74}, "Cl2": {"Vzz_1e21_V_per_m2": -2.7, "asymmetry": 0.0, "Vzz_axis": "along c", "isotope": "35Cl", "quadrupole_coupling_size_MHz": 5.34, "highest_NQR_line_MHz": 2.67}}}, "structure": {"cell": {"a": 3.694, "c": 12.424}, "sites": [["Cr", "1a", 0, 0, 0], ["Cr", "1b", "1/3", "2/3", 0.458], ["Te", "1a", 0, 0, 0.5865], ["Te", "1c", "2/3", "1/3", 0.8713], ["Cl", "1b", "1/3", "2/3", 0.1092], ["Cl", "1c", "2/3", "1/3", 0.3486]], "relaxed_in": "r²SCAN+rVV10", "starting_structure": "a calculated one from the Alexandria database"}, "ground_state": {"method": "r²SCAN+rVV10", "program": "dft", "energy_above_hull_meV_per_atom": 14, "magnetic_order": "antiferromagnetic"}, "notes_on_the_results": {"notes": ["By Löwdin's projections, Cl1's p orbital along the axis of Vzz holds 1.85 electrons, and the two across it 1.82 each on average; Cl2's p orbital along the axis of Vzz holds 1.85 electrons, and the two across it 1.82 each on average. These counts move charge from anions to cations, so they compare only between sites with like neighbours, and to about 0.03 electron. In our tests an imbalance of under 0.2 electron followed the gradient poorly.", "The remaining notes are on the crystal's structure and ground state.", "The crystal's relaxation began in space group Cm with 6 atoms in the primitive cell, and ended within 0.03 Å of the higher symmetry of space group P3m1."]}, "run_times": {"this_property": ["r²SCAN+rVV10 single point with electric field gradients (12 atoms, 120 k-points, spin-polarised): 12 s on 16 vCPUs (AMD EPYC).", "r²SCAN+rVV10 single point (12 atoms, 120 k-points, spin-polarised): 17 s on 16 vCPUs (AMD EPYC).", "Together these used 7.7 vCPU-minutes."]}}